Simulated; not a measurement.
{"formula": "Cs4KLiFe2F12", "space_group": "R-3m", "property": "altermagnetism and spin splitting", "method": {"name": "r²SCAN+U (U = 2.5 eV on Fe)", "program": "dft", "known_error": "Its classing of a given order agreed with a second analysis for all 137 antiferromagnets in our tests, so it is as sure as the calculated order and structure."}, "notes": ["These values belong to the calculated collinear order, which may well not be the real one, and another order would have others.", "The remaining notes are on the crystal's structure and ground state.", "In our tests on five chlorides and bromides, the gap in r²SCAN with a U was up to 1.5 eV too narrow. We have tested no fluoride, whose gap may be several eV too narrow.", "r²SCAN+U can choose the wrong magnetic order, or give one to a crystal that really has none."], "caution": "The crystal's structure or ground state is in some doubt; see the notes after the results.", "values": {"is_altermagnet": false, "largest_spin_moment_within_a_sphere_μB": 4.06}, "structure": {"cell": {"a": 6.344, "c": 30.877}, "sites": [["Cs", "6c", 0, 0, 0.1333], ["Cs", "6c", 0, 0, 0.2855], ["K", "3a", 0, 0, 0], ["Li", "3b", 0, 0, 0.5], ["Fe", "6c", 0, 0, 0.4159], ["F", "18h", 0.1384, 0.8616, 0.4565], ["F", "18h", 0.1457, 0.8543, 0.6184]], "relaxed_in": "r²SCAN+U (U = 2.5 eV on Fe)", "starting_structure": "a calculated one from the Materials Project"}, "ground_state": {"method": "r²SCAN+U", "program": "dft", "energy_above_hull_meV_per_atom": 0, "magnetic_order": "antiferromagnetic", "kind_of_order_is_decided_in_this_method": false}, "notes_on_the_results": {"notes": ["In the calculated order, spins are opposed in all of the Fe–Fe pairs at 5.19 Å and in all at 6.28 Å. The real crystal's pattern can be another.", "It isn't an altermagnet, since an inversion takes one spin's atoms to the other's, which makes the two spins' bands the same at every k-point. None of the orders that were searched is one.", "The remaining notes are on the crystal's structure and ground state.", "The magnetic order is undecided, since the lowest states are too close to rank with confidence.", "The gap depends on the order: in r²SCAN+U and on the same k-points, another state, with a net moment of 10.0 μB per formula unit, has a gap that is 0.08 eV narrower."]}}